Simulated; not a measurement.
{"formula": "Tl4Ce3YS8", "space_group": "R-3m", "property": "band gap", "method": {"name": "HSE06, without phonons or spin–orbit coupling", "program": "dft", "known_error": "We have no test on such magnets, and in our tests on 44 magnetic insulators of 3d metals HSE06 missed the measured gap by 0.7 eV on average."}, "notes": ["Whether the gap is direct is left open, since the calculated cell is nearly 4 copies of a smaller one, whose bands it folds together.", "Spin–orbit coupling, which is left out, splits a partly filled f shell, and may change this gap markedly.", "The remaining notes are on the crystal's structure and ground state.", "r²SCAN leaves the 4f electron of trivalent Ce at the Fermi level, which can make an insulator a metal. A partly filled 4f shell has several states in r²SCAN, and a calculation can end in one that is up to 0.1 eV per atom above the lowest.", "r²SCAN+rVV10 can choose the wrong magnetic order, or give one to a crystal that really has none."], "caution": "The crystal's structure or ground state is in some doubt; see the notes after the results.", "structure": {"cell": {"a": 8.291, "c": 22.204}, "sites": [["Tl", "3a", 0, 0, 0], ["Tl", "9e", 0.5, 0, 0], ["Ce", "9d", 0.5, 0, 0.5], ["Y", "3b", 0, 0, 0.5], ["S", "6c", 0, 0, 0.2359], ["S", "18h", 0.1622, 0.8378, 0.5679]], "relaxed_in": "r²SCAN+rVV10", "starting_structure": "a calculated one from the Alexandria database"}, "values": {"band_gap_eV": 2.37, "gap_type": null, "least_direct_gap_eV": null, "band_gap_with_spin_orbit_eV": null}, "ground_state": {"method": "r²SCAN+rVV10", "program": "dft", "energy_above_hull_meV_per_atom": 4, "band_gap_eV": 0.82, "band_gap_with_spin_orbit_eV": 0.69, "magnetic_order": "ferromagnetic", "kind_of_order_is_decided_in_this_method": false}, "notes_on_the_results": {"notes": ["HSE06 with spin–orbit coupling isn't set up here for magnets. The change that the coupling makes in r²SCAN+rVV10 would leave a gap of 2.25 eV, but what it does to this partly filled shell there needn't hold in HSE06.", "The remaining notes are on the crystal's structure and ground state.", "The magnetic order is undecided, since the lowest states are too close to rank with confidence."]}, "run_times": {"this_property": ["HSE06 single point with band energies (16 atoms, 16 k-points, bands at 2 k-points, spin-polarised): 6.0 min on 16 vCPUs (Intel Xeon)."]}}